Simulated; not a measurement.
{"material": "amorphous SiO₂/largely crystalline HfO₂ with an oxide layer of 50% Sc and 50% Tc", "family": "dipole layers between amorphous silica and largely crystalline hafnia", "design": {"dopant": "Sc", "codopant": "Tc", "share": 50}, "added_cations_1e14_per_cm2": {"Sc": 3.63, "Tc": 3.63}, "method": "Learned potentials made this structure. NEP89 quenched the two films, and PET-MAD relaxed them, and then, with every mass set to 25 u, melted the middle of the stack at 5000 K, held it at 3200 K for 4.5 ps, cooled it to 1400 K in 9 ps and then to 100 K, and relaxed it. r²SCAN at 500 eV (PAW, Γ point, dipole correction) then relaxed it for up to 12 steps, towards 0.12 eV/Å. Atoms tagged 0 stayed where the potentials put them, and those tagged 2 moved as one body. The undoped stacks' and crystalline oxides' values were calculated beforehand in the DFT code, with the same PAW files. A threshold shift is the vacuum step of a blank, which is the same stack with a layer of HfO₂, less this stack's. In trials with Tc alone, no chain of bonds joined the silica to the hafnia in 8 of 11 cells. The shift of such a cell is that of two separate faces with the oxide between them, and not of a bonded gate stack.", "check_against_measurements": "This method missed its check: for six elements, differences between mean shifts were 0.32 V off, where 0.25 was allowed and predicting no change gives 0.44. That supports a large change's direction, and not its size. The other quantities are unchecked. Measured with Sc alone, in other stacks: −0.05 V for a whole film of its oxide, with fixed charge taken out (Adachi et al., ECS Transactions 11(4), 157, 2007). No measured shift was compared for Tc.", "limits": "There is no silicon channel, gate metal or fixed charge, and the layer was put at the interface by hand. The potentials have no explicit long-range electrostatics. PET-MAD's energies favour large dipoles more than r²SCAN's do, so it probably exaggerates differences between layers. The slab's free faces can set its gap. The melt's height is fixed by an assumed volume for each oxide, which the added thickness mostly repeats.", "note": "This is one small glass. Its step scatters from glass to glass by 0.6 to 1.2 V, depending on the layer, so only the mean of many is a prediction. A state's shares are as the DFT code divides it among the atoms, and another division would give other shares.", "zero_of_the_shifts": "The blank only adds HfO₂ to HfO₂, which should shift nothing, yet its vacuum step lies 0.26 ± 0.05 V from that of the stack with no layer, for an unknown cause. So the zero of these shifts is unsure by about that much, and those from the blank were mostly more negative than the measured ones. This layer's mean shift is negative from the blank and positive from the stack with no layer, so the calculation doesn't show which way it moves a threshold.", "threshold_shift_of_all_cells_V": {"mean": -0.241, "standard_error": 0.084, "cells": 105, "mean_from_the_stack_with_no_layer": 0.039}, "left_out_of_the_mean_because": "the gap was under 0.2 eV", "r2SCAN": {"vacuum_step_hafnia_less_silica_eV": -0.371, "slab_gap_eV": 0.091, "highest_filled_state_shares": {"Si": 0.01, "O": 0.43, "Hf": 0.01, "Tc": 0.53, "Sc": 0.02}, "lowest_empty_state_shares": {"Si": 0.0, "O": 0.45, "Hf": 0.02, "Tc": 0.52, "Sc": 0.01}, "threshold_shift_V": -1.711, "largest_force_left_eV_per_angstrom": 0.241, "dopants": {"Sc": {"effective_coordination_number": 5.69, "oxygen_bond_angstrom": 2.096, "share_of_its_oxygens_on_Si": 0.05, "share_of_its_oxygens_on_Hf": 0.68}, "Tc": {"effective_coordination_number": 3.91, "oxygen_bond_angstrom": 1.757, "share_of_its_oxygens_on_Si": 0.12, "share_of_its_oxygens_on_Hf": 0.29}}, "Si_O_Si_bridges": 46, "oxygens_on_one_Si": 3, "O_O_bonds": 1}, "structure_from_the_learned_potentials": {"cell_angstrom": [10.5, 10.5, 31.0], "elements": "Si Si Si O O Si O Si O O O O O Si O Si O Si O O O Si O O Si O O O O O Si Si Si O Si Si O Si O O O O Si O Si O O O O O Si Si O O O Si Si O O O Si O O Si O O O O O O O O Hf O O O Hf O O O O O O O O O O O Hf Hf O O O O Hf O Hf Hf Hf Hf Hf O O O O Hf O Hf O Hf Hf O O O O Hf O O Hf O Hf Hf Hf O O Hf Hf O Hf Hf O O O O Hf O O O O O O O O O Tc O O O Sc O O O Sc Sc Tc O O Tc O O O O O O O O O Sc O Tc O O", "tags": "1000001001111010101000100000111111001100000110100011111111101111011010001222122122122221111112211121212112121222112111222112211122122121112212211111111111111111111111111111", "positions_angstrom": [[4.096, 6.175, 12.175], [4.351, 6.326, 9.055], [2.448, 8.462, 8.206], [2.838, 4.144, 6.366], [7.627, 9.33, 5.508], [5.653, 1.527, 7.955], [5.162, 0.775, 9.29], [7.677, 0.293, 6.203], [6.146, 0.677, 6.636], [0.487, 4.161, 12.737], [8.095, 7.489, 12.477], [3.858, 6.336, 10.586], [10.048, 4.541, 17.864], [7.079, 5.138, 6.308], [7.025, 9.034, 10.746], [1.261, 4.443, 6.616], [1.972, 3.866, 10.626], [0.442, 7.311, 6.557], [4.448, 9.332, 10.904], [1.574, 8.473, 6.823], [0.241, 3.421, 5.815], [9.214, 2.897, 6.131], [8.297, 4.84, 12.383], [8.537, 1.519, 5.472], [8.112, 7.9, 6.138], [5.745, 7.101, 8.897], [7.882, 7.853, 7.759], [10.353, 6.924, 8.008], [9.853, 3.895, 10.388], [8.884, 10.106, 12.144], [0.187, 7.428, 9.527], [8.502, 8.708, 11.444], [7.422, 6.1, 11.858], [0.636, 6.097, 10.303], [7.291, 6.694, 8.748], [4.309, 4.074, 7.044], [5.895, 9.18, 13.244], [5.77, 9.146, 11.717], [3.362, 9.729, 8.554], [4.557, 2.524, 7.357], [8.149, 4.062, 5.747], [8.451, 0.153, 7.62], [8.473, 1.536, 8.489], [9.536, 8.249, 10.316], [3.916, 10.465, 9.845], [7.405, 5.312, 7.9], [1.423, 8.457, 9.464], [3.285, 7.091, 8.12], [7.002, 2.208, 8.559], [9.685, 7.836, 5.704], [2.575, 8.616, 13.729], [9.545, 3.838, 11.996], [7.72, 6.27, 10.259], [3.246, 4.876, 12.697], [9.041, 2.318, 12.316], [9.5, 0.988, 11.498], [2.124, 0.865, 12.091], [9.049, 1.118, 9.952], [0.579, 0.802, 11.669], [4.376, 4.826, 8.479], [2.047, 3.829, 12.261], [5.804, 6.121, 12.265], [2.426, 2.321, 12.766], [0.739, 4.542, 9.811], [0.984, 4.418, 8.235], [2.918, 0.873, 10.674], [2.573, 10.068, 12.956], [9.368, 2.627, 7.729], [6.697, 3.004, 16.636], [7.318, 6.586, 5.574], [1.026, 5.926, 5.978], [5.529, 4.662, 6.119], [1.263, 10.133, 21.36], [3.845, 6.462, 23.706], [6.332, 1.216, 25.465], [3.845, 9.962, 23.707], [9.14, 1.297, 19.944], [6.375, 6.463, 23.508], [1.128, 6.458, 23.529], [5.194, 4.698, 21.815], [6.331, 4.714, 25.462], [3.533, 1.208, 25.526], [5.206, 1.24, 21.822], [8.772, 8.21, 25.528], [1.087, 4.709, 25.485], [6.332, 8.219, 25.458], [9.102, 2.955, 23.714], [5.384, 6.5, 19.861], [6.888, 9.79, 21.453], [1.191, 6.388, 21.366], [2.457, 1.579, 20.924], [10.384, 4.723, 21.831], [7.752, 4.72, 21.525], [6.374, 9.969, 23.504], [2.384, 6.46, 25.108], [4.878, 2.987, 19.803], [8.959, 7.922, 19.417], [9.162, 4.604, 20.015], [10.219, 1.207, 24.008], [7.048, 10.308, 17.993], [7.625, 9.96, 25.093], [9.771, 8.541, 17.57], [1.129, 9.96, 23.528], [1.91, 8.419, 17.83], [3.184, 6.622, 16.355], [2.384, 2.958, 25.108], [7.7, 1.218, 21.472], [10.216, 4.707, 24.011], [7.837, 3.017, 19.718], [7.625, 6.46, 25.095], [2.384, 9.96, 25.109], [9.101, 9.958, 23.712], [5.356, 8.188, 21.895], [10.471, 1.208, 21.891], [6.376, 2.958, 23.505], [1.214, 2.997, 21.466], [8.349, 9.848, 19.971], [3.186, 10.462, 17.037], [7.624, 2.957, 25.094], [3.532, 8.21, 25.525], [4.963, 4.712, 23.989], [4.197, 0.932, 20.069], [6.59, 6.358, 21.472], [1.129, 2.954, 23.526], [3.847, 2.961, 23.709], [6.297, 6.58, 17.892], [6.502, 2.956, 21.318], [4.674, 8.148, 17.965], [4.962, 8.213, 23.987], [4.964, 1.212, 23.988], [0.362, 10.45, 19.598], [1.088, 8.211, 25.485], [8.771, 4.707, 25.526], [0.414, 8.293, 21.748], [10.218, 8.21, 24.01], [7.279, 8.285, 18.307], [8.618, 0.966, 18.045], [0.488, 6.704, 16.202], [1.088, 1.211, 25.485], [8.774, 1.206, 25.527], [6.78, 9.933, 16.124], [9.102, 6.459, 23.716], [3.531, 4.711, 25.523], [2.323, 4.306, 18.597], [3.298, 8.232, 16.824], [10.314, 6.425, 19.89], [6.342, 6.9, 15.981], [5.65, 9.874, 19.864], [3.915, 4.948, 20.105], [2.407, 4.583, 21.38], [0.918, 2.084, 17.376], [2.813, 6.823, 20.304], [6.874, 8.464, 14.938], [1.133, 0.069, 17.714], [5.36, 2.984, 17.641], [3.478, 8.921, 15.125], [1.512, 4.29, 15.936], [1.078, 3.816, 17.47], [5.577, 1.253, 18.317], [3.995, 2.772, 16.703], [7.895, 7.88, 21.279], [3.522, 7.504, 12.926], [0.63, 9.883, 15.858], [8.921, 8.163, 14.974], [7.928, 6.036, 19.077], [3.004, 0.372, 18.417], [1.134, 8.088, 14.128], [4.239, 8.212, 20.182], [5.248, 4.76, 18.082], [10.415, 8.243, 15.855], [10.448, 2.962, 19.895], [3.12, 9.695, 20.827]]}, "structure_after_r2SCAN": {"cell_angstrom": [10.5, 10.5, 31.0], "elements": "Si Si Si O O Si O Si O O O O O Si O Si O Si O O O Si O O Si O O O O O Si Si Si O Si Si O Si O O O O Si O Si O O O O O Si Si O O O Si Si O O O Si O O Si O O O O O O O O Hf O O O Hf O O O O O O O O O O O Hf Hf O O O O Hf O Hf Hf Hf Hf Hf O O O O Hf O Hf O Hf Hf O O O O Hf O O Hf O Hf Hf Hf O O Hf Hf O Hf Hf O O O O Hf O O O O O O O O O Tc O O O Sc O O O Sc Sc Tc O O Tc O O O O O O O O O Sc O Tc O O", "tags": "1000001001111010101000100000111111001100000110100011111111101111011010001222122122122221111112211121212112121222112111222112211122122121112212211111111111111111111111111111", "positions_angstrom": [[4.183, 6.199, 12.158], [4.351, 6.326, 9.055], [2.448, 8.462, 8.206], [2.838, 4.144, 6.366], [7.627, 9.33, 5.508], [5.653, 1.527, 7.955], [5.186, 0.761, 9.269], [7.677, 0.293, 6.203], [6.146, 0.677, 6.636], [0.536, 4.192, 12.725], [8.151, 7.505, 12.45], [3.875, 6.325, 10.575], [10.429, 4.695, 17.704], [7.079, 5.138, 6.308], [7.06, 9.032, 10.697], [1.261, 4.443, 6.616], [2.027, 3.926, 10.62], [0.442, 7.311, 6.557], [4.501, 9.396, 10.892], [1.574, 8.473, 6.823], [0.241, 3.421, 5.815], [9.214, 2.897, 6.131], [8.367, 4.861, 12.355], [8.537, 1.519, 5.472], [8.112, 7.9, 6.138], [5.745, 7.101, 8.897], [7.882, 7.853, 7.759], [10.353, 6.924, 8.008], [9.904, 3.866, 10.386], [8.92, 10.127, 12.11], [0.19, 7.432, 9.529], [8.527, 8.728, 11.425], [7.479, 6.114, 11.851], [0.618, 6.101, 10.304], [7.291, 6.694, 8.748], [4.309, 4.074, 7.044], [6.088, 9.404, 13.193], [5.839, 9.267, 11.697], [3.362, 9.729, 8.554], [4.557, 2.524, 7.357], [8.149, 4.062, 5.747], [8.451, 0.153, 7.62], [8.473, 1.536, 8.489], [9.549, 8.279, 10.281], [3.921, 10.486, 9.831], [7.405, 5.312, 7.9], [1.436, 8.446, 9.464], [3.285, 7.091, 8.12], [7.002, 2.208, 8.559], [9.685, 7.836, 5.704], [2.793, 8.73, 13.621], [9.598, 3.846, 12.001], [7.763, 6.282, 10.239], [3.287, 4.941, 12.699], [9.087, 2.33, 12.313], [9.54, 1.007, 11.487], [2.174, 0.942, 12.024], [9.047, 1.131, 9.946], [0.624, 0.849, 11.617], [4.376, 4.826, 8.479], [2.102, 3.893, 12.261], [5.869, 6.067, 12.215], [2.484, 2.378, 12.721], [0.766, 4.551, 9.819], [0.984, 4.418, 8.235], [2.93, 0.963, 10.578], [2.713, 10.154, 12.813], [9.368, 2.627, 7.729], [7.194, 3.607, 16.723], [7.318, 6.586, 5.574], [1.026, 5.926, 5.978], [5.529, 4.662, 6.119], [1.761, 10.58, 21.228], [4.418, 6.921, 23.574], [6.905, 1.674, 25.333], [4.418, 10.42, 23.575], [9.579, 1.697, 19.695], [6.947, 6.921, 23.376], [1.7, 6.917, 23.397], [5.709, 5.154, 21.69], [6.904, 5.172, 25.33], [4.105, 1.667, 25.393], [5.696, 1.709, 21.671], [9.345, 8.668, 25.396], [1.659, 5.167, 25.353], [6.905, 8.677, 25.326], [9.674, 3.414, 23.581], [5.88, 6.984, 19.763], [7.402, 10.193, 21.292], [1.666, 6.84, 21.204], [2.91, 2.069, 20.606], [10.897, 5.164, 21.7], [8.26, 5.183, 21.377], [6.947, 10.428, 23.372], [2.956, 6.918, 24.976], [5.399, 3.445, 19.675], [9.426, 8.367, 19.141], [9.636, 5.05, 19.851], [10.792, 1.666, 23.876], [7.329, 10.719, 17.847], [8.198, 10.419, 24.961], [10.323, 9.134, 17.549], [1.701, 10.419, 23.395], [2.242, 8.291, 17.474], [3.713, 6.626, 16.035], [2.956, 3.416, 24.976], [8.207, 1.649, 21.286], [10.789, 5.165, 23.879], [8.284, 3.484, 19.566], [8.197, 6.918, 24.963], [2.956, 10.418, 24.977], [9.674, 10.416, 23.579], [5.881, 8.655, 21.758], [11.039, 1.664, 21.8], [6.949, 3.417, 23.373], [1.693, 3.444, 21.307], [8.794, 10.26, 19.774], [3.655, 10.419, 17.12], [8.197, 3.415, 24.962], [4.105, 8.668, 25.392], [5.536, 5.17, 23.857], [4.656, 1.353, 19.957], [7.099, 6.847, 21.336], [1.702, 3.412, 23.394], [4.42, 3.419, 23.577], [6.739, 6.955, 17.729], [7.022, 3.413, 21.171], [5.059, 8.31, 17.82], [5.535, 8.672, 23.855], [5.537, 1.67, 23.856], [0.799, 10.855, 19.506], [1.661, 8.669, 25.353], [9.343, 5.165, 25.394], [0.941, 8.735, 21.654], [10.79, 8.668, 23.878], [7.699, 8.693, 18.077], [8.85, 1.442, 17.888], [0.516, 6.938, 16.132], [1.661, 1.67, 25.353], [9.347, 1.664, 25.395], [6.925, 10.373, 16.011], [9.675, 6.918, 23.584], [4.104, 5.17, 25.391], [2.685, 4.568, 18.453], [3.726, 8.222, 16.588], [10.782, 6.856, 19.738], [6.769, 7.241, 15.818], [6.148, 10.3, 19.721], [4.429, 5.445, 19.99], [2.898, 5.036, 21.215], [1.426, 2.197, 17.437], [3.286, 7.294, 20.159], [7.273, 8.881, 14.882], [1.602, 0.006, 17.621], [5.772, 3.477, 17.582], [3.731, 9.061, 14.931], [1.85, 4.346, 15.815], [1.466, 3.944, 17.387], [5.802, 1.657, 18.13], [4.497, 3.275, 16.508], [8.421, 8.326, 21.134], [3.725, 7.597, 12.82], [1.23, 10.122, 15.668], [9.262, 8.834, 14.88], [8.41, 6.443, 18.873], [3.56, -0.088, 18.586], [1.341, 8.159, 13.926], [4.665, 8.729, 19.948], [5.468, 5.27, 17.982], [10.85, 8.537, 15.654], [10.888, 3.372, 19.785], [3.678, 10.189, 20.932]]}, "run_times": ["melt and quench of 2 cells with the learned potential PET-MAD, 64 runs (172 atoms): 2,296 to 7,483 s each on 4 vCPUs (AMD EPYC, Intel Xeon).", "r²SCAN relaxation, 128 runs (172 atoms): 174 to 1,281 s each on 16 vCPUs (AMD EPYC, Intel Xeon).", "HSE06 single point, 4 runs (172 atoms): 741 to 2,002 s each on 16 vCPUs (AMD EPYC, Intel Xeon)."]}